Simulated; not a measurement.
{"formula": "Mn5Ir", "space_group": "C2/m", "property": "relaxed structure and formation energy", "method": {"name": "r²SCAN", "program": "dft", "known_error": "On magnetic metals in our tests, it missed measured formation enthalpies by 0.08 eV per atom and volumes by 2% on average. Its competing phases and elements may have used any of our builds. Put on one zero, their energies agreed within 0.13 meV per atom in nine of ten, but about one magnetic run in fifty ended in another state."}, "notes": ["A learned potential took the relaxation's first steps, and DFT finished it. No distortion of lower symmetry was looked for, except any that an order of spins or orbitals brings, so the crystal may be unstable against one.", "The values with spin–orbit coupling rest on a further run, with no atom moved and the spins started along c. All the others leave it out.", "The hull is built from a list of measured and predicted phases of these elements, in the same method. Most of those were relaxed by a learned potential and then loosely by DFT, which in a few left the potential's cell as it was.", "In our tests the cohesive energies of 22 transition metals missed by 0.4 eV per atom on average, and a compound carries its elements' errors in proportion.", "The states at the Fermi level are averaged over about 0.1 eV.", "A label such as Mn1 counts that element's sites, in the structure's order.", "The formation energy is relative to antiferromagnetic δ-Mn (lower in r²SCAN than its usual form) and fcc Ir.", "r²SCAN can give a metal moments that are too large, or that the real one lacks, and can choose the wrong order.", "r²SCAN's large moments on Mn made several metals' volumes over 5% too large in our tests."], "caution": "Some of these results are doubtful; see the notes after them.", "values": {"formation_energy_eV_per_atom": -0.227, "energy_above_hull_meV_per_atom": 15, "cohesive_energy_eV_per_atom": 4.1, "band_gap_eV": 0.0, "states_at_fermi_level_per_eV_per_atom": 0.6, "unenhanced_sommerfeld_coefficient_mJ_per_K2_per_mol_of_atoms": 1.42, "density_g_per_cm3": 9.11, "volume_Å3_per_atom": 14.19, "magnetic_order": "antiferromagnetic", "kind_of_order_is_decided_in_this_method": true, "net_moment_μB_per_formula_unit": 0.0, "formation_energy_with_spin_orbit_eV_per_atom": -0.224, "band_gap_with_spin_orbit_eV": 0.0, "states_at_fermi_level_with_spin_orbit_per_eV_per_atom": 0.6, "dimensions_of_bonding": 3, "is_polar": false, "nearest_neighbours_Å": {"Mn–Mn": 2.64, "Mn–Ir": 2.66}, "neighbours": {"Mn1": "10 Mn (4 at 2.67, 4 at 2.73 and 2 at 2.83 Å) and 2 Ir at 2.76 Å [cuboctahedron]", "Mn2": "9 Mn at 2.64 to 2.79 Å and 3 Ir at 2.71 Å [cuboctahedron]", "Mn3": "2 Ir at 2.66 Å and 10 Mn at 2.67 to 2.83 Å [cuboctahedron]", "Ir": "12 Mn (4 at 2.66, 6 at 2.71 and 2 at 2.76 Å) [cuboctahedron]"}, "shortest_distances_of_other_pairs_Å": {"Ir–Ir": 3.71}, "lowest_mixture_of_other_formulas": [{"formula": "Mn3Ir", "space_group": "Pm-3m", "share_of_atoms": 0.667, "formation_energy_eV_per_atom": -0.363, "structure_is_by_analogy": true}, {"formula": "Mn", "share_of_atoms": 0.333}], "energy_above_that_mixture_meV_per_atom": 15}, "structure": {"cell": {"a": 8.728, "b": 3.714, "c": 5.528, "beta": 108.11}, "sites": [["Mn", "2a", 0, 0, 0], ["Mn", "4i", 0.3271, 0, 0.6621], ["Mn", "4i", 0.3407, 0, 0.1727], ["Ir", "2c", 0, 0, 0.5]], "relaxed_in": "r²SCAN", "before_relaxation": {"source": "a calculated one from the Alexandria database", "space_group": "Cm", "cell": {"a": 9.271, "b": 2.575, "c": 5.981, "beta": 104.37}, "sites": [["Mn", "2a", 0, 0, 0], ["Mn", "2a", 0.054, 0, 0.5976], ["Mn", "2a", 0.3379, 0, 0.654], ["Mn", "2a", 0.3927, 0, 0.28], ["Mn", "2a", 0.6671, 0, 0.334], ["Ir", "2a", 0.7221, 0, 0.9371]]}}, "notes_on_the_results": {"notes": ["The crystal's relaxation moved far from the starting structure.", "The crystal's relaxation began in space group Cm with 6 atoms in the primitive cell, and ended within 0.03 Å of the higher symmetry of space group C2/m.", "Another structure of this formula, one from Alexandria in space group Cmmm, lies 4 meV per atom below the crystal, which counts as a tie, and has nearly the same volume.", "A non-collinear magnetic order, of which none was calculated, is likely to be lower."]}, "run_times": {"relaxation_and_ground_state": ["The learned potential PET-OMat, first guess at the structure, which DFT may not use (6 atoms): 8 s on 4 vCPUs (Intel Xeon).", "r²SCAN single point (6 atoms, 144 k-points, spin-polarised): 6.4 min on 4 vCPUs (Intel Xeon).", "r²SCAN relaxation, 15 runs (spin-polarised): from 11 s (6 atoms, 480 k-points, 2 steps) to 2.0 min (12 atoms, 240 k-points, 8 steps) on 16 vCPUs, summing to 8.1 min.", "r²SCAN single point, 24 runs (6 atoms, spin-polarised, light settings): from 25 s (432 k-points) to 45 s (480 k-points) on 4 vCPUs (Intel Xeon), summing to 12 min.", "r²SCAN single point, 32 runs (spin-polarised): from 6 s (12 atoms, 200 k-points, light settings) to 33 s (6 atoms, 972 k-points) on 16 vCPUs, summing to 6.3 min.", "r²SCAN single point with band energies (12 atoms, 648 k-points, bands at 326 k-points, spin-polarised): 47 s on 16 vCPUs (AMD EPYC).", "r²SCAN single point with density of states (12 atoms, 120 k-points, 960-point k-mesh for the density of states, spin-polarised): 22 s on 16 vCPUs (AMD EPYC).", "r²SCAN+SOC single point with density of states (12 atoms, 120 k-points, 960-point k-mesh for the density of states): 46 s on 16 vCPUs (AMD EPYC).", "Together these used 5.6 vCPU-hours."]}}